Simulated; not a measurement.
{"material": "amorphous B₀.₉P₀.₁O₁.₆ on Ge₇Sn", "family": "amorphous insulators on silicon, germanium and other cubic channels", "design": {"channel": "Ge7Sn", "host": "B", "guest": "P", "share": 0.1, "nitrogen": 0}, "what": "one cell of amorphous B₀.₉P₀.₁O₁.₆", "formula": "B45O80P5", "method": "Quenched from the melt with the learned potential PET-MAD, which also gave the vibrations, and relaxed with its cell in r²SCAN (our DFT code). The gap with vibrations is from one snapshot, so its difference from the gap at rest is noisy. A gap is at Γ. It passes over one filled level for every 20 anions, and up to as many empty ones that are spread over fewer than ten atoms. The optical permittivity is from r²SCAN in VASP.", "check_against_measurements": {"summary": "This method failed its check, against internal photoemission from one group on 12 channels and photoemission from seven groups on silicon. Between channels, a change in the insulator's conduction edge over the channel's valence edge was 0.68 eV off (root mean square), where 0.5 was allowed and predicting no change gives 0.70. A change of insulator was 0.69 eV off for electrons, against 0.64, and 0.87 for holes, against 0.92. Without silica, both were about twice as far off as predicting no change. Against internal photoemission, the conduction edges of insulators other than silica lay 0.5 eV too low on silicon, on average, and 0.5 eV too high on germanium. Barriers for holes were 0.7 eV too high on average, and Al₂O₃'s and HfO₂'s on silicon 0.9 to 2.3 eV too high. Nine of the alloy channels weren't compared, SiGe among them. The channel's gap, which the barrier for electrons subtracts, is unchecked, as are the density, the permittivity and the bonds.", "properties": {}}, "caveats": ["By our own rule, a cell is partly crystallised if its cations' strongest Bragg peak is over half a perfect crystal's. Glassy ones have 0.15 to 0.4 of it, and some lie between.", "The hybrid's gaps of these glasses can miss those of real films by about 2 eV either way. Silica's is 9.9 eV against a measured 8.9 (Afanas'ev and Stesmans, 2000)."], "quench_ps": 14.7, "partly_crystallised": false, "density_g_cm3": 1.662, "optical_permittivity_zz": 2.0, "gap_ev": {"r2scan": 6.479, "hse06": 7.524, "dielectric_dependent_pbe0": 10.741, "dielectric_dependent_pbe0_with_vibrations": 10.349}, "cations": {"B": {"anions_around": 2.978, "median_bond_angstrom": 1.365}, "P": {"anions_around": 4.0, "median_bond_angstrom": 1.57}}, "largest_force_left_ev_angstrom": 0.046, "structure_from_learned_potential": {"lattice_angstrom": [[12.432, 0.0, 0.0], [0.0, 12.432, 0.0], [0.0, 0.0, 12.432]], "sites_fractional": [["O", 0.738, 0.5614, 0.2162], ["O", 0.5855, 0.4554, 0.2286], ["B", 0.5698, 0.5086, 0.6142], ["O", 0.6985, 0.4308, 0.0781], ["O", 0.7904, 0.3456, 0.5891], ["B", 0.3423, 0.8113, 0.335], ["O", 0.3949, 0.8021, 0.2364], ["O", 0.4955, 0.5118, 0.5317], ["O", 0.7285, 0.0069, 0.6347], ["B", 0.892, 0.9549, 0.1135], ["O", 0.6662, 0.5564, 0.5982], ["B", 0.7872, 0.4292, 0.0111], ["O", 0.3049, 0.8131, 0.8313], ["B", 0.8793, 0.7448, 0.3279], ["O", 0.978, 0.6501, 0.7677], ["B", 0.0556, 0.1545, 0.9583], ["O", 0.9194, 0.2988, 0.7363], ["B", 0.1624, 0.7341, 0.2875], ["B", 0.0533, 0.8873, 0.2211], ["O", 0.514, 0.7217, 0.7233], ["B", 0.4939, 0.2674, 0.0513], ["B", 0.4264, 0.3641, 0.887], ["B", 0.1766, 0.0291, 0.8606], ["B", 0.0506, 0.5183, 0.5983], ["O", 0.104, 0.5776, 0.1213], ["O", 0.9289, 0.2377, 0.1195], ["B", 0.3051, 0.5295, 0.9002], ["O", 0.2304, 0.513, 0.9815], ["O", 0.2757, 0.4311, 0.3873], ["B", 0.7656, 0.5925, 0.6251], ["B", 0.5077, 0.3801, 0.2142], ["O", 0.4121, 0.3912, 0.2672], ["O", 0.5235, 0.2883, 0.154], ["O", 0.7742, 0.6777, 0.066], ["O", 0.5045, 0.6928, 0.4738], ["O", 0.6843, 0.8118, 0.6595], ["O", 0.1321, 0.1064, 0.3976], ["O", 0.2881, 0.0092, 0.8643], ["B", 0.473, 0.5881, 0.4574], ["B", 0.9259, 0.6269, 0.4885], ["B", 0.3467, 0.7797, 0.1454], ["P", 0.7965, 0.3006, 0.7085], ["O", 0.1776, 0.233, 0.5315], ["P", 0.5569, 0.821, 0.6798], ["O", 0.1033, 0.345, 0.7266], ["B", 0.274, 0.2632, 0.5754], ["B", 0.9985, 0.3679, 0.7042], ["O", 0.545, 0.9257, 0.7491], ["O", 0.6747, 0.2882, 0.4513], ["O", 0.8309, 0.6181, 0.54], ["O", 0.3995, 0.8454, 0.421], ["O", 0.824, 0.7301, 0.236], ["O", 0.7695, 0.8777, 0.4921], ["O", 0.7931, 0.6107, 0.7288], ["B", 0.1542, 0.2092, 0.4266], ["B", 0.1401, 0.5475, 0.2215], ["O", 0.3633, 0.2099, 0.5427], ["O", 0.8471, 0.2078, 0.4678], ["O", 0.3603, 0.446, 0.8584], ["O", 0.8714, 0.0262, 0.4189], ["O", 0.5103, 0.8595, 0.5689], ["O", 0.2969, 0.7537, 0.0647], ["P", 0.5566, 0.0558, 0.0353], ["O", 0.5084, 0.002, 0.1268], ["B", 0.7201, 0.0855, 0.7128], ["B", 0.7733, 0.2833, 0.4992], ["B", 0.8707, 0.651, 0.7936], ["O", 0.9714, 0.4554, 0.6435], ["B", 0.4718, 0.2215, 0.5492], ["O", 0.0799, 0.7809, 0.2334], ["O", 0.4764, 0.3061, 0.8089], ["B", 0.8108, 0.629, 0.9749], ["O", 0.4181, 0.5582, 0.3671], ["O", 0.1205, 0.1186, 0.878], ["O", 0.2362, 0.7931, 0.3438], ["O", 0.8978, 0.8516, 0.3551], ["O", 0.4408, 0.3444, 0.9945], ["O", 0.1445, 0.4418, 0.2473], ["O", 0.8388, 0.6925, 0.891], ["O", 0.7249, 0.3542, 0.7833], ["P", 0.7757, 0.8907, 0.6177], ["O", 0.9689, 0.2157, 0.9336], ["B", 0.7699, 0.0236, 0.0745], ["B", 0.805, 0.1123, 0.4296], ["B", 0.0642, 0.6527, 0.8357], ["B", 0.6755, 0.4818, 0.1714], ["O", 0.9256, 0.6653, 0.3853], ["O", 0.0547, 0.6057, 0.9367], ["O", 0.157, 0.4935, 0.6178], ["O", 0.8021, 0.9866, 0.1756], ["O", 0.0246, 0.5945, 0.5254], ["B", 0.5832, 0.9956, 0.8257], ["B", 0.1911, 0.3874, 0.3314], ["O", 0.1008, 0.9631, 0.2829], ["B", 0.5121, 0.3455, 0.7125], ["O", 0.8322, 0.3341, 0.9866], ["O", 0.3247, 0.6279, 0.8595], ["B", 0.3714, 0.4614, 0.342], ["O", 0.2766, 0.3463, 0.6473], ["O", 0.1396, 0.9262, 0.8332], ["O", 0.0207, 0.1352, 0.2464], ["B", 0.2503, 0.9052, 0.8407], ["B", 0.6302, 0.1865, 0.4397], ["O", 0.5126, 0.1693, 0.0028], ["B", 0.9129, 0.2673, 0.0133], ["O", 0.9847, 0.909, 0.1377], ["O", 0.1727, 0.6248, 0.2913], ["B", 0.2612, 0.7125, 0.8347], ["O", 0.0549, 0.4129, 0.0065], ["O", 0.6822, 0.0779, 0.0414], ["P", 0.1076, 0.5176, 0.0098], ["O", 0.8269, 0.5203, 0.9654], ["B", 0.4707, 0.7954, 0.4856], ["O", 0.5418, 0.4497, 0.7022], ["O", 0.1494, 0.2891, 0.3512], ["O", 0.5432, 0.9887, 0.9272], ["B", 0.0841, 0.0691, 0.3059], ["O", 0.1568, 0.6965, 0.8016], ["O", 0.8793, 0.8682, 0.6669], ["B", 0.1801, 0.3968, 0.6659], ["B", 0.7797, 0.6526, 0.1726], ["O", 0.0792, 0.1306, 0.0643], ["O", 0.5259, 0.274, 0.628], ["O", 0.8577, 0.9923, 0.012], ["B", 0.0111, 0.1684, 0.1431], ["O", 0.6964, 0.1029, 0.4108], ["O", 0.5272, 0.1694, 0.4685], ["O", 0.6575, 0.0732, 0.8009], ["O", 0.776, 0.1763, 0.6901], ["B", 0.8457, 0.9198, 0.4199]]}, "structure_after_r2scan": {"lattice_angstrom": [[12.477, -0.08, 0.343], [-0.08, 12.069, -0.038], [0.343, -0.038, 12.758]], "sites_fractional": [["O", 0.7526, 0.5448, 0.1963], ["O", 0.5911, 0.4486, 0.2127], ["B", 0.5751, 0.4856, 0.5994], ["O", 0.711, 0.4061, 0.0684], ["O", 0.7876, 0.3216, 0.6171], ["B", 0.3629, 0.8235, 0.333], ["O", 0.4434, 0.8063, 0.2565], ["O", 0.5037, 0.4925, 0.5204], ["O", 0.7219, 0.9884, 0.6359], ["B", 0.882, 0.9714, 0.1255], ["O", 0.671, 0.5383, 0.5867], ["B", 0.7936, 0.4123, 0.9923], ["O", 0.2947, 0.8167, 0.8476], ["B", 0.8952, 0.7178, 0.3168], ["O", 0.9749, 0.6446, 0.7555], ["B", 0.1042, 0.1884, 0.0101], ["O", 0.9181, 0.2915, 0.7543], ["B", 0.1872, 0.7759, 0.2603], ["B", 0.0473, 0.9164, 0.2311], ["O", 0.4863, 0.7004, 0.7241], ["B", 0.4843, 0.2626, 0.0373], ["B", 0.413, 0.3579, 0.8787], ["B", 0.2257, 0.0536, 0.9251], ["B", 0.049, 0.5126, 0.6007], ["O", 0.1372, 0.6158, 0.0887], ["O", 0.9228, 0.2522, 0.126], ["B", 0.2756, 0.5163, 0.8963], ["O", 0.1834, 0.4739, 0.9498], ["O", 0.2698, 0.4598, 0.3615], ["B", 0.7695, 0.5772, 0.6097], ["B", 0.5059, 0.3809, 0.1963], ["O", 0.4088, 0.4023, 0.2468], ["O", 0.5146, 0.2874, 0.1347], ["O", 0.8077, 0.6649, 0.0524], ["O", 0.5059, 0.6846, 0.4862], ["O", 0.6598, 0.7906, 0.6583], ["O", 0.1083, 0.1489, 0.4032], ["O", 0.315, 0.02, 0.862], ["B", 0.4814, 0.5778, 0.4565], ["B", 0.9357, 0.6101, 0.4777], ["B", 0.4296, 0.7947, 0.1551], ["P", 0.7969, 0.2752, 0.7319], ["O", 0.1687, 0.2955, 0.5066], ["P", 0.5332, 0.8036, 0.6851], ["O", 0.1006, 0.3438, 0.7333], ["B", 0.2671, 0.3002, 0.5487], ["B", 0.9964, 0.3596, 0.7099], ["O", 0.5265, 0.9067, 0.7595], ["O", 0.6724, 0.277, 0.4845], ["O", 0.8357, 0.6022, 0.5233], ["O", 0.388, 0.8294, 0.4347], ["O", 0.8677, 0.6978, 0.2177], ["O", 0.7559, 0.851, 0.495], ["O", 0.7949, 0.5983, 0.7098], ["B", 0.1373, 0.257, 0.4117], ["B", 0.1668, 0.5858, 0.188], ["O", 0.3519, 0.2532, 0.4951], ["O", 0.8371, 0.1818, 0.491], ["O", 0.3486, 0.4444, 0.8568], ["O", 0.8547, 0.0037, 0.4172], ["O", 0.4879, 0.8513, 0.5821], ["O", 0.4116, 0.7677, 0.0656], ["P", 0.5459, 0.0452, 0.0334], ["O", 0.4937, 0.9989, 0.1283], ["B", 0.7221, 0.0588, 0.7222], ["B", 0.7684, 0.2619, 0.5281], ["B", 0.8645, 0.6447, 0.7756], ["O", 0.9711, 0.439, 0.6395], ["B", 0.4522, 0.2287, 0.5244], ["O", 0.0941, 0.8146, 0.2246], ["O", 0.4564, 0.2954, 0.7993], ["B", 0.8125, 0.6179, 0.955], ["O", 0.4337, 0.5572, 0.3653], ["O", 0.1945, 0.1554, 0.952], ["O", 0.2601, 0.8413, 0.3071], ["O", 0.8822, 0.8256, 0.3516], ["O", 0.432, 0.3389, 0.9819], ["O", 0.1576, 0.4782, 0.2172], ["O", 0.826, 0.6865, 0.8707], ["O", 0.7166, 0.3176, 0.8076], ["P", 0.7579, 0.8649, 0.6167], ["O", 0.0249, 0.2403, 0.962], ["B", 0.759, 0.0222, 0.0764], ["B", 0.7928, 0.0934, 0.439], ["B", 0.054, 0.6578, 0.8242], ["B", 0.6863, 0.4659, 0.156], ["O", 0.9467, 0.644, 0.3752], ["O", 0.0389, 0.6146, 0.9253], ["O", 0.1523, 0.5028, 0.6322], ["O", 0.7751, 0.9644, 0.1686], ["O", 0.0289, 0.5831, 0.5226], ["B", 0.5721, 0.9728, 0.833], ["B", 0.1872, 0.4225, 0.3042], ["O", 0.0779, 0.9899, 0.3051], ["B", 0.4931, 0.3238, 0.7002], ["O", 0.8554, 0.3231, 0.9697], ["O", 0.2896, 0.6261, 0.8803], ["B", 0.374, 0.4734, 0.3253], ["O", 0.273, 0.3535, 0.6432], ["O", 0.1774, 0.9497, 0.9482], ["O", 0.9832, 0.1567, 0.2702], ["B", 0.2656, 0.9165, 0.8828], ["B", 0.6243, 0.1821, 0.4464], ["O", 0.5047, 0.1587, 0.9942], ["B", 0.9354, 0.2769, 0.0202], ["O", 0.9746, 0.939, 0.1586], ["O", 0.2079, 0.6646, 0.2511], ["B", 0.2429, 0.717, 0.8428], ["O", 0.0043, 0.4599, 0.0541], ["O", 0.6713, 0.065, 0.0351], ["P", 0.0855, 0.535, 0.0072], ["O", 0.8119, 0.5066, 0.9355], ["B", 0.4606, 0.7852, 0.4966], ["O", 0.5465, 0.4214, 0.6837], ["O", 0.1311, 0.3276, 0.3285], ["O", 0.5323, 0.9678, 0.9343], ["B", 0.0558, 0.0984, 0.3243], ["O", 0.1466, 0.7106, 0.7948], ["O", 0.857, 0.8353, 0.664], ["B", 0.1766, 0.4016, 0.6727], ["B", 0.8104, 0.6316, 0.1543], ["O", 0.0965, 0.1697, 0.1163], ["O", 0.4866, 0.2453, 0.6222], ["O", 0.8637, 0.029, 0.0323], ["B", 0.0012, 0.1954, 0.1712], ["O", 0.687, 0.0941, 0.4147], ["O", 0.5163, 0.1761, 0.4486], ["O", 0.656, 0.0437, 0.8081], ["O", 0.7924, 0.1454, 0.7124], ["B", 0.8311, 0.8935, 0.4193]]}, "run_times": ["r²SCAN and HSE06 on the channel's crystal in our DFT code (8 atoms): 55 s on 16 vCPUs (Intel Xeon).", "melt, quench and vibrations of the glass with PET-MAD, 6 runs (130 atoms): 2,866 to 3,003 s each on 4 vCPUs (AMD EPYC).", "r²SCAN relaxation of the glass in our DFT code, with no result: 2,467 s on 16 vCPUs (Intel Xeon).", "r²SCAN relaxation of the glass in our DFT code, 5 runs (130 atoms): 525 to 730 s each on 16 vCPUs (AMD EPYC, Intel Xeon).", "levels of the glass in our DFT code, once with HSE06 and twice with dielectric-dependent PBE0, 5 runs (130 atoms): 299 to 601 s each on 16 vCPUs (AMD EPYC, Intel Xeon).", "melt and quench of the insulator on the channel with PET-MAD, 10 runs (265 atoms): 788 to 1,623 s each on 16 vCPUs (AMD EPYC, Intel Xeon).", "r²SCAN relaxation of the stack in our DFT code, 10 runs (265 atoms): 367 to 984 s each on 16 vCPUs (AMD EPYC, Intel Xeon)."]}